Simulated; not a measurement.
{"formula": "AuIn5Se8", "space_group": "P-42m", "property": "electric field gradients and quadrupole couplings", "method": {"name": "r²SCAN+rVV10", "program": "dft", "known_error": "These runs use's own PAW data, which differ from the ground state's."}, "notes": ["The gradients are for atoms at rest. Vzz is the tensor's principal value of largest size. A coupling is the size of eQVzz/h, for the isotope's tabulated quadrupole moment Q (Stone, IAEA, INDC(NDS)-0833, 2021). A site's number counts its element's sites in the structure's order.", "Spin–orbit coupling is left out, which can move the gradients at and beside Au and In. In our tests it moved some heavy elements' by next to nothing, and Bi's in Bi₂Se₃ by over half."], "caution": "Some of these results are doubtful; see the notes after them.", "structure": {"cell": {"a": 5.794, "c": 11.662}, "sites": [["Au", "1a", 0, 0, 0], ["In", "1b", 0.5, 0.5, 0.5], ["In", "4m", 0, 0.5, 0.2433], ["Se", "4n", 0.2245, 0.2245, 0.3875], ["Se", "4n", 0.2757, 0.2757, 0.8876]], "relaxed_in": "r²SCAN+rVV10", "starting_structure": "a calculated one, made by putting other elements into a structure from the Materials Project or the Crystallography Open Database and relaxing it with the learned potential PET-OMat"}, "values": {"sites": {"Au": {"Vzz_1e21_V_per_m2": 0.55, "asymmetry": 0.0, "Vzz_axis": "along c", "isotope": "197Au", "quadrupole_coupling_size_MHz": 7.29, "highest_NQR_line_MHz": 3.65}, "In1": {"Vzz_1e21_V_per_m2": 2.24, "asymmetry": 0.0, "isotope": "115In", "quadrupole_coupling_size_MHz": 41.8, "highest_NQR_line_MHz": 6.97}, "In2": {"Vzz_1e21_V_per_m2": -7.62, "asymmetry": 0.82, "isotope": "115In", "quadrupole_coupling_size_MHz": 142, "highest_NQR_line_MHz": 22.3}, "Se1": {"Vzz_1e21_V_per_m2": -14.3, "asymmetry": 0.46}, "Se2": {"Vzz_1e21_V_per_m2": -19.8, "asymmetry": 0.4}}}, "ground_state": {"method": "r²SCAN+rVV10", "program": "dft", "energy_above_hull_meV_per_atom": 26, "magnetic_order": "none"}, "notes_on_the_results": {"notes": ["By Löwdin's projections in the DFT code, Au's d orbitals hold 9.79 electrons, and dxy + dx²−y² − (dxz + dyz)/2 − dz² is −0.04, with z along the axis of Vzz. These counts move charge from anions to cations, so they compare only between sites with like neighbours, and to about 0.03 electron. A positive imbalance makes Vzz more positive, but uneven p orbitals, which aren't counted, often outweigh it.", "The gradient at Au is less sure than the known error says. Those of linear gold(I) were 11 to 38% too small, and those of square-planar gold(III) up to 1.9 mm/s off, most of all where the measured one is near zero.", "Where the asymmetry is near 1, Vzz's sign and axis say little.", "The remaining notes are on the crystal's structure and ground state.", "In r²SCAN+rVV10, a gap as narrow as this crystal's is often half the real one, or less."]}, "run_times": {"this_property": ["r²SCAN+rVV10 single point with electric field gradients (14 atoms, 100 k-points): 18 s on 4 vCPUs (Intel Xeon).", "r²SCAN+rVV10 single point (14 atoms, 100 k-points): 41 s on 4 vCPUs (AMD EPYC).", "Together these used 3.9 vCPU-minutes."]}}